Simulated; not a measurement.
{"formula": "TiGeO4", "space_group": "Cmmm", "property": "quasiparticle band gap", "method": {"name": "G₀W₀ from r²SCAN with the DFT code's correction for the incomplete basis, without phonons or spin–orbit coupling, but for the values that name the coupling", "program": "The DFT code, with the basis correction from", "known_error": "In our tests on 28 compounds of Ti, V or Cr, G₀W₀ from r²SCAN with the basis correction and the self-energy's diagonal alone missed 9 measured band gaps by 0.3 eV on average (by 6% in the median) and by 0.9 at worst, and was too wide in 7 and too narrow in 2. It lay from 0.27 eV below to 2.61 eV above the 19 measured optical gaps, which excitons can lower, and differed from them by 32% in the median. Spin–orbit coupling was included in 24 of those tests."}, "notes": ["For the gap with spin–orbit coupling, each band edge is moved as the coupling moves it in r²SCAN.", "Excitons absorb light below this gap: by some tens of meV in a covalent semiconductor, by up to several tenths of an eV in an oxide, and by 1 to 4 eV where molecular ions or separate groups, such as NO₂⁻ or VO₄³⁻, hold them."], "structure": {"cell": {"a": 6.384, "b": 6.42, "c": 2.894}, "sites": [["Ti", "2a", 0, 0, 0], ["Ge", "2c", 0.5, 0, 0.5], ["O", "4h", 0.2002, 0, 0.5], ["O", "4i", 0, 0.3098, 0]], "relaxed_in": "r²SCAN", "starting_structure": "a calculated one, made by putting other elements into a structure from the Materials Project or the Crystallography Open Database and relaxing it with the learned potential PET-OMat"}, "values": {"band_gap_eV": 3.07, "gap_type": "direct", "valence_top_at": "Γ", "conduction_bottom_at": "Γ", "least_direct_gap_eV": 3.07, "numerical_error_eV": 0.25, "quasiparticle_weight_at_valence_top": 0.75, "quasiparticle_weight_at_conduction_bottom": 0.77, "gap_between_the_same_states_in_r²SCAN_eV": 1.71, "gap_between_the_same_states_with_bare_exchange_eV": 13.8, "band_gap_with_spin_orbit_eV": 3.07, "least_direct_gap_with_spin_orbit_eV": 3.07}, "ground_state": {"method": "r²SCAN", "program": "dft", "energy_above_hull_meV_per_atom": 15, "band_gap_eV": 1.71, "magnetic_order": "none"}, "notes_on_the_results": {"notes": ["On 126 k-points, with the screening and the empty bands cut off at 100 eV, G₀W₀'s gap is an unconverged 3.00 eV between the final edge states. Extrapolating the mesh, from 64 and 126 points, changes that by 0.00 eV. The DFT code's own correction for the incomplete basis, taken from two further runs on that finer mesh, one without it and one with it and with the program's own choice of bands and screening cutoff, changes it by +0.07 eV. The numerical error is about ±0.25 eV, mostly from the basis. The basis's share of that error isn't measured for this crystal, but is taken as 40% of the correction, and at least 0.25 eV.", "The compact d levels of Ti converge very slowly with the basis in GW, so where they form a band edge, the gap rests on the DFT code's correction for that basis, and may be off by a few tenths of an eV. Its accuracy isn't established for Ti, where the error may be larger.", "Spin–orbit coupling changes r²SCAN's gap by under 0.02 eV.", "As is usual, this G₀W₀ takes only the self-energy's diagonal, and linearises the quasiparticle equation. The weights Z are from the runs without the basis correction.", "The DFT code gives the quasiparticle levels and their correction for the basis, and our own scripts extrapolate them in k-points and interpolate them onto a denser mesh of k-points."]}, "run_times": {"this_property": ["G₀W₀@r²SCAN quasiparticle energies with their ground state, 2 runs (6 atoms, 160 bands, 100 eV screening cutoff): 30 s (64 k-points) and 58 s (126 k-points) on 4 vCPUs (Intel Xeon).", "r²SCAN single point with band energies (6 atoms, 144 k-points, bands at 43 k-points): 3 s on 4 vCPUs (Intel Xeon 6975P-C).", "G₀W₀@r²SCAN quasiparticle energies without the basis correction, with their ground state (6 atoms, 126 k-points, 160 bands, 100 eV screening cutoff): 46 s on 4 vCPUs (Intel Xeon).", "G₀W₀@r²SCAN quasiparticle energies with the basis correction, with their ground state (6 atoms, 126 k-points, 118 bands, 100 eV screening cutoff): 55 s on 4 vCPUs (Intel Xeon).", "r²SCAN+SOC single point with band energies (6 atoms, 144 k-points, with a search for the band edges over many further k-points): 29 s on 4 vCPUs (AMD EPYC 7R43).", "Together these used 15 vCPU-minutes."]}}